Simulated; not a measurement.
{"formula": "Ba2CeTaO6", "space_group": "C2/m", "property": "orbital make-up of the electronic states", "method": {"name": "r²SCAN+U (U = 1 eV on Ce), with Löwdin's projections of the states", "program": "dft", "known_error": "We haven't tested it with a U on an f shell, and without a U another choice of orbitals often changes a share by 10 to 60% of itself, and typically moves a centre by 0.1 eV, or by 0.3 for an early metal's d and 0.7 for a metal's p."}, "notes": ["The DFT code projects the states on free atoms' orbitals, made orthogonal by Löwdin's method, and our own script averages over energy, so counts and shares are approximate.", "A shell's centre is the mean energy of the middle 80% of its filled states, over all its element's atoms, and its marks are the means around their 10% and 90% points. Its count includes its share of the bonds, so a formally empty shell has one too.", "What a shell has below the lowest energy that is counted, as in the 2s bands of N, O and F, is left out, so its count can be short.", "Energies are from the valence-band top, and states are counted down to −12 eV, or −17 for Ba 5p. A shell may have gaps between its marks, so its centre is a mean and needn't be a level. Weight in a distant band can pull a mark far out, and the centre too.", "The U lowers the filled states of the shell that it acts on and raises the empty ones, so these figures depend on its size.", "The shares of the highest filled and the lowest empty state are means over any states that are degenerate with them. Those within 0.3 eV can differ, since a flatter band nearby can outweigh that state.", "The rest of the states lies in shells that aren't named, such as most elements' outer s, or in no orbital, as between the atoms. Most metals' empty p shells aren't projected on, so their neighbours' counts and shares take in part of that weight.", "The empty d shell of Ba is projected on for the shares, and not for the counts.", "The d shells of Ba and Ce are wide enough to take in part of the neighbours' states, so their weight in the filled states can be too high.", "These states are calculated without spin–orbit coupling, which would split Ba 5p, Ce 4f and Ta 5d.", "The remaining notes are on the crystal's structure and ground state.", "In our tests on UO₂, CeO₂ and CeF₃, the gap in r²SCAN+U was about 1 to 3 eV too narrow (against the measured gaps in Chen and Kaltsoyannis, J. Phys. Chem. C 126, 11426, 2022; Lukens et al., Chemical Science, 2023; and Itoh et al., Journal of Luminescence, 2009).", "r²SCAN+U can choose the wrong magnetic order, or give one to a crystal that really has none."], "caution": "The crystal's structure or ground state is in some doubt; see the notes after the results.", "structure": {"cell": {"a": 10.505, "b": 6.074, "c": 6.136, "beta": 125.27}, "sites": [["Ba", "4i", 0.2485, 0, 0.7434], ["Ce", "2a", 0, 0, 0], ["Ta", "2d", 0, 0.5, 0.5], ["O", "4i", 0.2719, 0, 0.2062], ["O", "8j", 0.0356, 0.2683, 0.3088]], "relaxed_in": "r²SCAN+U (U = 1 eV on Ce)", "starting_structure": "a calculated one from the Materials Project"}, "values": {"filled_shells": {"Ba 5p": {"electrons_per_atom": 5.9, "centre_eV": -13.75, "lower_mark_eV": -13.9, "upper_mark_eV": -13.1}, "Ce 5d": {"electrons_per_atom": 1.2, "centre_eV": -5.16, "lower_mark_eV": -6.7, "upper_mark_eV": -3.8}, "Ce 4f": {"electrons_per_atom": 1.3, "centre_eV": -0.5, "lower_mark_eV": -4.2, "upper_mark_eV": 0.0}, "Ta 5d": {"electrons_per_atom": 2.3, "centre_eV": -6.02, "lower_mark_eV": -6.6, "upper_mark_eV": -5.6}, "O 2p": {"electrons_per_atom": 5.0, "centre_eV": -4.56, "lower_mark_eV": -6.3, "upper_mark_eV": -3.4}}, "shares_within_0.3_eV_of_the_valence_band_top_percent": {"Ce 4f": 99, "Ba 5d": 1}, "shares_within_0.3_eV_of_the_conduction_band_bottom_percent": {"Ta 5d": 51, "Ce 5d": 29, "Ba 5d": 11, "O 2p": 5, "Ce 4f": 2, "the rest": 3}, "shares_of_the_highest_filled_state_percent": {"Ce 4f": 99, "the rest": 1}, "shares_of_the_lowest_empty_state_percent": {"Ta 5d": 56, "Ce 5d": 31, "Ba 5d": 9, "O 2p": 1, "the rest": 3}, "other_spins_edge_below_the_valence_band_top_eV": 3.09, "other_spins_edge_above_the_conduction_band_bottom_eV": 0.08, "top_and_bottom_have_opposite_spins": false}, "ground_state": {"method": "r²SCAN+U", "program": "dft", "energy_above_hull_meV_per_atom": 0, "magnetic_order": "ferromagnetic", "kind_of_order_is_decided_in_this_method": false}, "notes_on_the_results": {"notes": ["The highest energy at which Ba 5p holds most of the states is −13.54 eV, and the next band begins 6.70 eV above that.", "The remaining notes are on the crystal's structure and ground state.", "The magnetic order is undecided, since the lowest states are too close to rank with confidence.", "The electrons with a U may settle in several states, and this is the lowest that a search found in this cell."]}, "run_times": {"this_property": ["r²SCAN+U single point with density of states, 2 runs (10 atoms, 6×6×6 k-mesh, 13×13×13 k-mesh for the density of states, spin-polarised): 54 to 65 s each on 16 vCPUs (AMD EPYC).", "Of these, the runs added for the analysis of the shells (methods run: r²SCAN+U) used 14 vCPU-minutes.", "Of these, the runs added for the analysis of the band edges (methods run: r²SCAN+U) used 17 vCPU-minutes.", "A calculation may also rest on runs that weren't added for it."]}}